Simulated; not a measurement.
{"formula": "Cd3ZnTe4", "space_group": "P-43m", "property": "core-level shift in X-ray photoemission", "of": {"line": "Zn 2p", "reference": "zinc, in space group 194"}, "method": {"name": "r²SCAN without spin–orbit coupling, with a core electron taken out of one atom in a supercell of 32 atoms, and the valence electrons relaxed (ΔSCF). Our own script subtracts the reference crystal's result", "program": "VASP 6.6.1, with our DFT code and pydefect 0.10.1 for a charged supercell's images", "known_error": "In our tests on 31 lines of mostly covalent crystals with a gap and no oxygen or halogen, it missed the measured shifts by 0.3 eV on average, usually too high, and by about 0.9 in diamond, AlN and ZnS, while in ionic oxides most shifts were about 1 eV too high."}, "notes": ["The hole leaves the supercell charged. The screening part includes a correction of +0.27 eV for its periodic images, with the electrons' permittivity of 7.6 that our DFT code gives in r²SCAN.", "Counted from the valence band's top, as the known error's measurements of such crystals are too, a shift tells as much of that top as of the atom's charge. Counted from the Fermi level, as most spectra are, the line would lie higher by up to that top's real distance from the conduction band. The top is r²SCAN's, whose error differs between kinds of state, so a small shift between two crystals with unlike tops may be the functional's.", "If the valence band's top is mainly of the p states of Te, spin–orbit coupling would raise it, and the shift with it, by tenths of an eV.", "A positive shift is a higher binding energy than the reference's. The initial-state part is from the level's depth in the ground state, and the screening part is positive where the hole is screened less well than in the reference. Satellites, vibrations and surfaces are left out.", "The level's depth is from the crystal's own cell, and the screening part from two runs of the supercell with the same settings, with the hole and without. There the hole's atom is a species of its own, and the others may have softer PAW files.", "The reference was calculated at its measured structure.", "The remaining notes are on the crystal's structure and ground state.", "The gap in r²SCAN+rVV10 is typically 20 to 30% too narrow, by our tests.", "With spin–orbit coupling a gap in r²SCAN+rVV10 is usually too narrow, so it needn't be nearer the real one than the gap without."], "values": {"binding_energy_from_the_valence_band_top_eV": 1021.51, "binding_energy_shift_eV": -0.29, "initial_state_part_eV": -1.22, "screening_part_eV": 0.92, "counted_from": "the valence band's top", "reference_counted_from": "the Fermi level"}, "structure": {"cell": {"a": 6.406}, "sites": [["Cd", "3c", 0, 0.5, 0.5], ["Zn", "1a", 0, 0, 0], ["Te", "4e", 0.2393, 0.2393, 0.2393]], "relaxed_in": "r²SCAN+rVV10", "starting_structure": "an ordered model of a disordered alloy, made by putting other elements into a structure from the Materials Project or the Crystallography Open Database and relaxing it with the learned potential PET-OMat"}, "ground_state": {"method": "r²SCAN+rVV10", "program": "our DFT code", "energy_above_hull_meV_per_atom": 8, "magnetic_order": "none"}, "run_times": {"this_property": ["Our DFT code, r²SCAN DFPT permittivity and Born charges with their ground state (8 atoms, 5×5×5 k-mesh, 7×7×7 k-mesh for the density and further k-points of its own for the field's response): 44 s on 16 vCPUs (AMD EPYC).", "pydefect, image-charge correction: 2 s on 4 vCPUs (AMD EPYC).", "Its runs, timed or not, include those on its reference."]}}